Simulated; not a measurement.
{"material": "amorphous Al₀.₉Sc₀.₁O₁.₅ on GaN", "family": "amorphous insulators on GaN and silicon carbide", "design": {"channel": "GaN", "host": "Al", "guest": "Sc", "share": 0.1, "nitrogen": 0}, "what": "one cell of amorphous Al₀.₉Sc₀.₁O₁.₅", "formula": "Al45Sc5O75", "method": "Quenched from the melt with the learned potential PET-MAD, which also gave the vibrations, and relaxed with its cell in r²SCAN (our DFT code). The gap with vibrations is from one snapshot, so its difference from the gap at rest is noisy. A gap is at Γ. It passes over one filled level for every 20 anions, and up to as many empty ones that are spread over fewer than ten atoms. The number of empty levels that are passed over is 4 in r²SCAN, 0 in HSE06, and in dielectric-dependent PBE0 0 at rest and 0 in the snapshot. So those four gaps may not all end on the same level. With no empty level passed over in each, and the same filled ones, the gaps would be 4.50, 5.68, 7.30 and 7.03 eV. Our DFT code is version 0.2.0, and VASP is version 6.6.1, in our patched build r10. PET-MAD gives forces in two ways, as the gradient of its energy and by a quicker direct prediction, which needn't agree with it. This cell was quenched with the gradient, and the glasses in the method's own check against measurements with the direct forces. The optical permittivity is from r²SCAN in VASP.", "check_against_measurements": {"summary": "Barriers for holes were compared with 18 photoemission values from three groups, mostly of simple oxides on GaN. A change of insulator within one group's values was 0.63 eV off, against 1.03 eV for predicting no change, but among the metal oxides alone it was hardly better than predicting no change. Barriers for electrons failed the same check (1.6 eV off, no better than no change), and oxynitrides, the interface's own dipole and the other properties are unchecked.", "properties": {"barrier for holes": {"bar": "missed, with an error in a change of 0.63 eV, where 0.5 was allowed and predicting no change gives 1.03", "least_change_taken_as_resolved": "0.65 eV"}}, "failed": {"barrier for electrons": "an error in a change of 1.63 eV, against a bar of 0.50 and 1.60 for predicting no change"}}, "known_limit": "Against 12 measured cases on GaN and SiC, ten of this method's conduction edges were within about 0.8 eV, as often high as low. MgO's was about 3 eV too low, and that of an oxide of Al and Ti 1.5 eV too high. So a change in the barrier for electrons between insulators was no better than predicting none.", "caveats": ["By our own rule, a cell is partly crystallised if its cations' strongest Bragg peak is over half a perfect crystal's. Glassy ones have 0.15 to 0.4 of it, and some lie between.", "The hybrid's gaps of these glasses can miss those of real films by about 2 eV either way. Silica's is 9.9 eV against a measured 8.9 (Afanas'ev and Stesmans, 2000), and MgO's barriers on GaN are 2.3 eV for holes and 0.1 for electrons, against a measured 1.2 and 2.8 (Supardan and colleagues, 2019)."], "quench_ps": 14.1, "partly_crystallised": false, "density_g_cm3": 3.237, "optical_permittivity_zz": 2.972, "gap_ev": {"r2scan": null, "hse06": 5.678, "dielectric_dependent_pbe0": 7.296, "dielectric_dependent_pbe0_with_vibrations": 7.026}, "cations": {"Al": {"anions_around": 4.667, "median_bond_angstrom": 1.822}, "Sc": {"anions_around": 6.4, "median_bond_angstrom": 2.133}}, "largest_force_left_ev_angstrom": 0.039, "structure_from_learned_potential": {"lattice_angstrom": [[11.12, 0.0, 0.0], [0.0, 11.12, 0.0], [0.0, 0.0, 11.12]], "sites_fractional": [["Sc", 0.8251, 0.7077, 0.5292], ["O", 0.1316, 0.2946, 0.3568], ["O", 0.2035, 0.2644, 0.5606], ["O", 0.851, 0.0483, 0.7053], ["O", 0.655, 0.7215, 0.4558], ["O", 0.4247, 0.7254, 0.5932], ["O", 0.7076, 0.2736, 0.6517], ["Al", 0.5686, 0.7929, 0.5739], ["O", 0.5589, 0.4524, 0.6015], ["O", 0.7015, 0.9354, 0.1384], ["O", 0.4091, 0.1359, 0.8715], ["O", 0.8912, 0.2383, 0.4312], ["O", 0.6646, 0.7246, 0.9681], ["O", 0.3728, 0.7471, 0.9247], ["Al", 0.0443, 0.229, 0.5161], ["O", 0.1852, 0.5573, 0.3961], ["Al", 0.0755, 0.5446, 0.9051], ["Al", 0.0211, 0.3191, 0.7987], ["Sc", 0.6716, 0.2564, 0.0383], ["Al", 0.0097, 0.8969, 0.5215], ["O", 0.8225, 0.724, 0.7239], ["Al", 0.0666, 0.6649, 0.3828], ["Al", 0.3646, 0.8299, 0.4804], ["Al", 0.785, 0.046, 0.8515], ["Al", 0.1514, 0.2537, 0.2089], ["Sc", 0.5044, 0.0849, 0.4552], ["Al", 0.5012, 0.7509, 0.0205], ["O", 0.2444, 0.9116, 0.5448], ["O", 0.6894, 0.0899, 0.5006], ["Al", 0.9917, 0.3735, 0.078], ["Al", 0.4845, 0.9943, 0.8535], ["Al", 0.8646, 0.5715, 0.7506], ["O", 0.2029, 0.584, 0.9879], ["O", 0.0132, 0.2125, 0.6853], ["Al", 0.41, 0.4616, 0.6368], ["Sc", 0.5455, 0.2166, 0.7403], ["Al", 0.0234, 0.0574, 0.7302], ["O", 0.062, 0.0574, 0.5035], ["O", 0.101, 0.8103, 0.9234], ["O", 0.0704, 0.868, 0.3628], ["Al", 0.2449, 0.9229, 0.7049], ["O", 0.1377, 0.4013, 0.1376], ["Al", 0.2919, 0.1936, 0.6673], ["O", 0.434, 0.1416, 0.6137], ["Al", 0.5945, 0.4349, 0.4492], ["O", 0.3585, 0.7225, 0.3635], ["Al", 0.5431, 0.9874, 0.1227], ["O", 0.3395, 0.5149, 0.2079], ["O", 0.3645, 0.3306, 0.7329], ["O", 0.0361, 0.7286, 0.5415], ["Al", 0.3547, 0.5615, 0.3671], ["Al", 0.3052, 0.4315, 0.8505], ["O", 0.881, 0.4058, 0.1955], ["Al", 0.709, 0.7986, 0.8044], ["Al", 0.9679, 0.8793, 0.9715], ["O", 0.0667, 0.6367, 0.2202], ["O", 0.8029, 0.1432, 0.9804], ["O", 0.736, 0.2033, 0.2163], ["O", 0.3718, 0.3678, 0.9833], ["Al", 0.8773, 0.2616, 0.2706], ["O", 0.2681, 0.1826, 0.1154], ["O", 0.5095, 0.7641, 0.1867], ["Al", 0.751, 0.7933, 0.0864], ["Al", 0.1834, 0.4031, 0.4651], ["O", 0.5027, 0.9089, 0.4863], ["O", 0.0299, 0.4041, 0.5241], ["O", 0.9622, 0.5152, 0.009], ["O", 0.5631, 0.7094, 0.7772], ["Al", 0.604, 0.6812, 0.3037], ["Al", 0.8938, 0.467, 0.4754], ["O", 0.5312, 0.9105, 0.9793], ["O", 0.665, 0.88, 0.666], ["O", 0.5088, 0.5719, 0.0097], ["O", 0.0071, 0.2699, 0.9506], ["O", 0.996, 0.9841, 0.0936], ["Al", 0.2279, 0.7458, 0.9865], ["O", 0.8367, 0.5419, 0.5994], ["O", 0.3195, 0.9416, 0.3455], ["Al", 0.0156, 0.9796, 0.2488], ["O", 0.7513, 0.4082, 0.4333], ["Al", 0.7391, 0.0416, 0.2526], ["O", 0.881, 0.0292, 0.3032], ["O", 0.3722, 0.5524, 0.7659], ["Al", 0.0774, 0.7432, 0.7037], ["O", 0.7315, 0.6827, 0.2081], ["O", 0.2558, 0.7449, 0.141], ["O", 0.6255, 0.0663, 0.8123], ["Al", 0.7619, 0.9856, 0.5929], ["O", 0.6348, 0.3175, 0.874], ["Al", 0.7349, 0.247, 0.4934], ["O", 0.3853, 0.9605, 0.1425], ["O", 0.5504, 0.3562, 0.1598], ["Al", 0.5446, 0.2239, 0.2571], ["O", 0.3993, 0.1728, 0.3142], ["O", 0.0512, 0.9022, 0.6842], ["Al", 0.445, 0.4582, 0.1009], ["O", 0.8546, 0.8878, 0.5116], ["O", 0.5829, 0.2735, 0.4109], ["O", 0.1464, 0.4172, 0.8302], ["O", 0.9941, 0.2145, 0.1616], ["O", 0.9021, 0.7617, 0.0687], ["O", 0.3424, 0.4544, 0.4936], ["O", 0.9133, 0.6031, 0.3854], ["O", 0.2306, 0.7594, 0.7298], ["Al", 0.3912, 0.7268, 0.7581], ["Al", 0.7393, 0.3767, 0.7666], ["O", 0.1523, 0.0704, 0.2752], ["Al", 0.3577, 0.8208, 0.2316], ["Al", 0.1821, 0.9887, 0.416], ["O", 0.9876, 0.0344, 0.8848], ["Al", 0.9642, 0.1269, 0.0154], ["O", 0.803, 0.8946, 0.9007], ["O", 0.5821, 0.0524, 0.2796], ["O", 0.5255, 0.1498, 0.08], ["Al", 0.6025, 0.5965, 0.8845], ["O", 0.5273, 0.5455, 0.3527], ["O", 0.2003, 0.075, 0.7313], ["Sc", 0.8992, 0.6002, 0.175], ["Al", 0.3842, 0.2071, 0.0092], ["Al", 0.1917, 0.5595, 0.1539], ["O", 0.0175, 0.6193, 0.7809], ["O", 0.8947, 0.4083, 0.7823], ["Al", 0.3121, 0.0701, 0.23], ["O", 0.3979, 0.9075, 0.7552], ["O", 0.7209, 0.5264, 0.8188]]}, "structure_after_r2scan": {"lattice_angstrom": [[11.387, 0.034, 0.004], [0.034, 10.998, 0.014], [0.004, 0.014, 10.81]], "sites_fractional": [["Sc", 0.818, 0.6948, 0.5198], ["O", 0.1289, 0.2884, 0.3586], ["O", 0.2095, 0.263, 0.562], ["O", 0.8524, 0.0511, 0.699], ["O", 0.6477, 0.7172, 0.4656], ["O", 0.4192, 0.7234, 0.5992], ["O", 0.7097, 0.2686, 0.6504], ["Al", 0.5647, 0.7897, 0.5928], ["O", 0.5402, 0.43, 0.6186], ["O", 0.7029, 0.9341, 0.1625], ["O", 0.4123, 0.14, 0.8703], ["O", 0.8936, 0.2664, 0.4277], ["O", 0.6673, 0.7287, 0.9666], ["O", 0.3723, 0.7548, 0.9344], ["Al", 0.0532, 0.2329, 0.5145], ["O", 0.1864, 0.542, 0.3627], ["Al", 0.0758, 0.5821, 0.9099], ["Al", 0.0292, 0.3302, 0.7902], ["Sc", 0.6982, 0.278, 0.0558], ["Al", 0.0045, 0.8934, 0.507], ["O", 0.8148, 0.7188, 0.7155], ["Al", 0.0589, 0.6369, 0.3745], ["Al", 0.3668, 0.8325, 0.4866], ["Al", 0.7766, 0.053, 0.8453], ["Al", 0.1521, 0.2458, 0.2058], ["Sc", 0.4867, 0.0871, 0.4541], ["Al", 0.5053, 0.7552, 0.0212], ["O", 0.2436, 0.9113, 0.547], ["O", 0.7127, 0.0824, 0.4695], ["Al", 0.9936, 0.3668, 0.0621], ["Al", 0.4913, 0.0011, 0.8504], ["Al", 0.8666, 0.5676, 0.747], ["O", 0.2155, 0.5744, 0.9943], ["O", 0.017, 0.2147, 0.6811], ["Al", 0.3955, 0.4637, 0.6504], ["Sc", 0.5411, 0.236, 0.7413], ["Al", 0.0237, 0.0548, 0.7192], ["O", 0.0602, 0.0613, 0.5034], ["O", 0.0873, 0.7622, 0.9415], ["O", 0.0695, 0.8846, 0.3551], ["Al", 0.2531, 0.9273, 0.7088], ["O", 0.13, 0.3958, 0.1392], ["Al", 0.2919, 0.1974, 0.6798], ["O", 0.4314, 0.1492, 0.6198], ["Al", 0.5842, 0.4285, 0.4614], ["O", 0.3565, 0.7251, 0.3681], ["Al", 0.5498, 0.9947, 0.1273], ["O", 0.3449, 0.5155, 0.2062], ["O", 0.3488, 0.3379, 0.7481], ["O", 0.0417, 0.7192, 0.5209], ["Al", 0.3562, 0.5636, 0.3674], ["Al", 0.2905, 0.4496, 0.8727], ["O", 0.8567, 0.3714, 0.152], ["Al", 0.7148, 0.8027, 0.8049], ["Al", 0.9652, 0.8688, 0.9691], ["O", 0.0589, 0.6344, 0.2085], ["O", 0.814, 0.1479, 0.974], ["O", 0.7231, 0.1993, 0.2342], ["O", 0.3774, 0.3738, 0.9901], ["Al", 0.8784, 0.232, 0.2596], ["O", 0.2724, 0.1844, 0.1086], ["O", 0.5085, 0.7604, 0.1914], ["Al", 0.7451, 0.7935, 0.0978], ["Al", 0.1867, 0.3998, 0.4642], ["O", 0.5013, 0.9101, 0.4994], ["O", 0.0392, 0.4124, 0.5267], ["O", 0.9667, 0.5183, 0.0043], ["O", 0.5657, 0.7142, 0.769], ["Al", 0.5994, 0.6756, 0.3102], ["Al", 0.8913, 0.4418, 0.4697], ["O", 0.5417, 0.9157, 0.9794], ["O", 0.6695, 0.8872, 0.6662], ["O", 0.5142, 0.5781, 0.0063], ["O", 0.021, 0.2618, 0.9383], ["O", 0.9961, 0.9752, 0.0903], ["Al", 0.2319, 0.7398, 0.9995], ["O", 0.8415, 0.5319, 0.593], ["O", 0.3255, 0.9525, 0.3508], ["Al", 0.0183, 0.9957, 0.245], ["O", 0.7353, 0.4111, 0.4363], ["Al", 0.7304, 0.0404, 0.2934], ["O", 0.8859, 0.0614, 0.2946], ["O", 0.3658, 0.5613, 0.7775], ["Al", 0.0822, 0.7397, 0.684], ["O", 0.7258, 0.6749, 0.2147], ["O", 0.2496, 0.7578, 0.1542], ["O", 0.6243, 0.0761, 0.806], ["Al", 0.7682, 0.982, 0.5846], ["O", 0.642, 0.3186, 0.8833], ["Al", 0.7314, 0.249, 0.4861], ["O", 0.3937, 0.9627, 0.1409], ["O", 0.5606, 0.3671, 0.166], ["Al", 0.5466, 0.2252, 0.2552], ["O", 0.3977, 0.1831, 0.3113], ["O", 0.0397, 0.8946, 0.6705], ["Al", 0.4538, 0.4637, 0.1019], ["O", 0.8529, 0.8795, 0.495], ["O", 0.5753, 0.2664, 0.4208], ["O", 0.1401, 0.4369, 0.8305], ["O", 0.0032, 0.2045, 0.1538], ["O", 0.8899, 0.7577, 0.0694], ["O", 0.3293, 0.4691, 0.5041], ["O", 0.9108, 0.5787, 0.3723], ["O", 0.2257, 0.7671, 0.7395], ["Al", 0.386, 0.7291, 0.7648], ["Al", 0.7456, 0.3698, 0.7708], ["O", 0.1597, 0.0749, 0.2691], ["Al", 0.3614, 0.8257, 0.234], ["Al", 0.1825, 0.9917, 0.4159], ["O", 0.0039, 0.0165, 0.8778], ["Al", 0.9723, 0.1187, 0.0019], ["O", 0.8049, 0.9007, 0.8977], ["O", 0.5716, 0.0503, 0.2876], ["O", 0.5321, 0.1589, 0.0853], ["Al", 0.608, 0.5991, 0.8793], ["O", 0.5199, 0.5432, 0.3648], ["O", 0.1998, 0.0741, 0.7343], ["Sc", 0.8941, 0.5951, 0.1647], ["Al", 0.3941, 0.2133, 0.0111], ["Al", 0.1894, 0.5447, 0.1716], ["O", 0.0141, 0.6229, 0.7656], ["O", 0.8949, 0.4047, 0.784], ["Al", 0.3172, 0.0743, 0.226], ["O", 0.4015, 0.9089, 0.7575], ["O", 0.7236, 0.5244, 0.816]]}, "notes_on_the_results": {"why_null": "Values of r2scan that aren't known to be sound are left out."}, "run_times": ["r²SCAN and HSE06 on the channel's crystal in our DFT code (4 atoms): 11 s on 16 vCPUs (Intel Xeon).", "melt and quench of the insulator on the channel with PET-MAD, 10 runs (302 atoms): 1,386 to 2,720 s each on 16 vCPUs (AMD EPYC).", "r²SCAN relaxation of the stack in our DFT code, 10 runs (392 atoms): 270 to 1,560 s each on 16 vCPUs (AMD EPYC, Intel Xeon).", "melt, quench and vibrations of the glass with PET-MAD, on its energy's gradient, 6 runs (125 atoms): 2,994 to 4,761 s each on 4 vCPUs (AMD EPYC, Intel Xeon).", "r²SCAN relaxation of the glass in our DFT code, 6 runs (125 atoms): 98 to 219 s each on 16 vCPUs (AMD EPYC).", "levels of the glass in our DFT code, once with HSE06 and twice with dielectric-dependent PBE0, 6 runs (125 atoms): 138 to 210 s each on 16 vCPUs (AMD EPYC)."]}